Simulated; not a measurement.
{"formula": "BaSrAuBi", "space_group": "F-43m", "property": "spin–orbit splittings at the band edges", "method": {"name": "r²SCAN with spin–orbit coupling", "program": "dft", "known_error": "In our tests on 11 semiconductors with no atom heavier than tellurium, r²SCAN's split-off energies were typically 5% under the measured ones (in Carrier and Wei, arXiv:cond-mat/0403409), while its gaps are usually too narrow, and its spin splittings have had only one test against measurement (Sakano et al., arXiv:1205.3005)."}, "notes": ["The bands, and so the gap, were made self-consistent with spin–orbit coupling, with no atom moved.", "Coordinates of k are in the reciprocal axes of the conventional cell.", "The remaining notes are on the crystal's structure and ground state.", "Without spin–orbit coupling, the gap in r²SCAN+rVV10 of a compound of Pb, Bi or Po can be far wider than the real one, as it is in PbTe and Bi₂Te₃.", "With spin–orbit coupling a gap in r²SCAN+rVV10 is usually too narrow, so it needn't be nearer the real one than the gap without."], "values": {"r²SCAN_gap_without_the_coupling_eV": 0.69, "r²SCAN_gap_with_the_coupling_eV": 0.51, "valence_top_at": "near k = (0.52, 0.5, 0.48)", "conduction_bottom_at": "near k = (0.42, 0.01, 0)", "valence_spin_splitting_meV": 64, "valence_spin_splitting_coefficient_α_eV_Å": 1.5, "conduction_spin_splitting_meV": 1}, "structure": {"cell": {"a": 8.105}, "sites": [["Ba", "4a", 0, 0, 0], ["Sr", "4b", 0.5, 0.5, 0.5], ["Au", "4c", 0.25, 0.25, 0.25], ["Bi", "4d", 0.75, 0.75, 0.75]], "relaxed_in": "r²SCAN+rVV10", "starting_structure": "a calculated one from the Alexandria database"}, "ground_state": {"method": "r²SCAN+rVV10", "program": "dft", "energy_above_hull_meV_per_atom": 44, "magnetic_order": "none"}, "notes_on_the_results": {"notes": ["Without the coupling, the valence edge at L has three levels within 931 meV. With it, the second pair of levels there lies 626 meV lower than the first, and the third 1.72 eV lower. The closest fit to one threefold level has a split-off energy of 1.24 eV. That doesn't count as a value, since levels so far apart may be unrelated, and fit by chance.", "Without the coupling, the conduction edge isn't a threefold level that lies clear of the other bands, so it gets no split-off energy.", "Spins at the valence edge: the band's two branches lie 64 meV apart. The edge lies 0.023 Å⁻¹ from L, where time reversal makes them meet, and 17 meV higher than the band there. Near L they part by 2αk, with a linear coefficient α of 1.47 eV Å across [1 1 1] and next to nothing along it. The spins circle round the point at right angles to k, in Rashba's pattern. Their component along any one axis makes up at most 50% of their squared length, with each direction of k weighted by its splitting squared. The points that are equivalent to it, or nearly, have other axes, and over them all the share is 33%. Rashba's pattern makes up 100% of the spins' squared length, with the same weights.", "Spins at the conduction edge: the band's two branches lie 1.0 meV apart. The edge is a valley away from the k-points at which time reversal makes them meet, so it has no linear coefficient. Of such points the band comes nearest to the edge at L, 246 meV higher, near which its branches part by 2αk, with α of 1.62 eV Å across [1 1 1] and next to nothing along it."]}, "run_times": {"this_property": ["r²SCAN single point, 2 runs (4 atoms): 5 s (4×4×4 k-mesh) and 6 s (7×7×7 k-mesh) on 4 vCPUs (AMD EPYC).", "r²SCAN single point with band energies, 5 runs (4 atoms, 6×6×6 k-mesh): from 8 s (bands at 20 k-points) to 11 s (bands at 44 k-points) on 4 vCPUs (AMD EPYC), summing to 50 s.", "r²SCAN+SOC single point with band energies (4 atoms, 5×5×5 k-mesh, with a search for the band edges over many further k-points): 14 s on 16 vCPUs (AMD EPYC).", "Together these used 7.8 vCPU-minutes."]}}